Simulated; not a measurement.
{"formula": "Sm2ReO5", "space_group": "P4/n", "property": "refractive index and optical absorption", "method": {"name": "r²SCAN by independent particles, moved to HSE06's gap, without excitons, local fields, phonons or spin–orbit coupling", "program": "our DFT code"}, "notes": ["If p, d or f levels of Re form a band edge, spin–orbit coupling mixes them, which can brighten a weak or forbidden transition, though not one that parity forbids, and can shrink the spread between polarisations. The 4f electrons of Sm are held in the core, so every transition from or to them is missing, and the real crystal can absorb light below these onsets.", "The onsets share the error of HSE06's gap. In our tests on 25 oxides of early transition metals to which it gave 2 to 4 eV, HSE06 missed the measured gap, mostly an edge of absorption, by 0.4 eV on average, and was usually too wide.", "The remaining notes are on the crystal's structure and ground state.", "Sm is calculated as trivalent, with its 4f electrons held in the core, so their moment and levels are left out. Its PAW file is pslibrary's, regenerated with an added f projector that was set by agreement with VASP.", "Sm's empty 4f level may really lie below the conduction band, and narrow the gap.", "The gap in r²SCAN is typically 20 to 30% too narrow, by our tests.", "With spin–orbit coupling a gap in r²SCAN is usually too narrow, so it needn't be nearer the real one than the gap without.", "The ground state's values with spin–orbit coupling are our DFT code's without it, plus the changes that VASP finds in r²SCAN, since our DFT code can't add it with our PAW files that hold 4f electrons in the core."], "caution": "Some of these results are doubtful; see the notes after them.", "structure": {"origin_choice": 2, "cell": {"a": 8.633, "c": 5.76}, "sites": [["Sm", "8g", 0.0996, 0.6078, 0.2495], ["Re", "2c", 0.25, 0.25, 0.1537], ["Re", "2c", 0.25, 0.25, 0.5411], ["O", "2a", 0.25, 0.75, 0], ["O", "2b", 0.25, 0.75, 0.5], ["O", "8g", 0.0504, 0.3411, 0.1005], ["O", "8g", 0.0507, 0.1605, 0.6029]], "relaxed_in": "r²SCAN", "starting_structure": "a calculated one from the Materials Project"}, "values": {"refractive_index_at_long_wavelengths": 2.33, "electronic_permittivity": 5.41, "refractive_index_at_589_nm": 2.45, "refractive_index_at_589_nm_by_polarisation": {"across c": 2.36, "along c": 2.63}, "birefringence_at_long_wavelengths": 0.211, "birefringence_at_589_nm": 0.27, "abbe_number": null, "onset_of_direct_absorption_at_1_per_μm_eV": 2.53, "onset_above_band_gap_eV": 0.5, "onset_of_direct_absorption_at_10_per_μm_eV": 3.72, "direct_absorption_at_589_nm_per_μm": 0.012, "efficiency_of_an_ideal_solar_cell_0.5_μm_thick_by_direct_absorption_percent": 9.8}, "ground_state": {"method": "r²SCAN", "program": "our DFT code", "energy_above_hull_meV_per_atom": 0, "magnetic_order_without_4f_moments": "none"}, "notes_on_the_results": {"notes": ["Every transition is moved up by 0.89 eV, which makes the least direct gap 2.02 eV, as in HSE06. That is also its band gap.", "The transition across r²SCAN's least direct gap, at Z, is forbidden or nearly so: its Kane energy 2|p|²/m is under 0.01 eV. The first transition at that point whose mean Kane energy is 1 eV or more lies 1.71 eV higher.", "Direct absorption that is under 1 per μm, but can still matter in a thick piece, begins at the least direct gap of 2.02 eV.", "Some polarisation reaches 1 per μm at 2.39 eV, and at 2.71 eV all of them do, a spread of 0.33 eV. By axis, it is first reached at 2.39 eV across c and 2.71 eV along c.", "Up to 9 eV, the mean ε₂, smoothed by 0.1 eV, has peaks of 0.57 at 2.8 eV, 7.4 at 4.2 eV and 6.0 at 6.2 eV.", "Light of 589 nm lies above the direct gap, so the index there is the real part of a complex one, which we haven't tested and which can change fast with the wavelength. The mean index rises by 0.1259 from 656 to 486 nm, for an Abbe number of 11.6, which doesn't count, since the crystal absorbs at or near those wavelengths.", "Sunlight (AM1.5G) offers 14.1 mA/cm² above the band gap of 2.02 eV, of which a film 500 nm thick on a mirror, with no reflection at its front, absorbs 6.3. With only the radiative loss of a perfect absorber with that gap, a film's efficiency would be 9.8%.", "Spin–orbit coupling, which is left out, narrows the least direct gap by an estimated 0.14 eV, and may move the onsets by as much.", "The remaining notes are on the crystal's structure and ground state.", "The ground state's band edges weren't searched for again with spin–orbit coupling, so its gap with that may be too wide."], "on_the_method": {"known_error": "We have no test with 4f electrons held in the core, and in our tests on 54 other crystals with direct gaps over 1.2 eV, it missed the refractive index measured below the gap by 3% on average."}}, "run_times": {"this_property": ["Our DFT code, HSE06 single point with band energies (32 atoms, 54 k-points, bands at 4 k-points): 11 min on 16 vCPUs (AMD EPYC).", "Our DFT code, r²SCAN single point with independent-particle optics, 2 runs (32 atoms, 54 k-points): 44 s (1 k-point for the optics, 101 empty bands) and 16 min (153 empty bands, k·p interpolation between the k-points) on 4 vCPUs (AMD EPYC).", "Together these used 4.0 vCPU-hours."]}}